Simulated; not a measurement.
{"material": "amorphous SiO₂/largely crystalline HfO₂ with an oxide layer of 50% Mo and 50% Ta", "family": "dipole layers between amorphous silica and largely crystalline hafnia", "design": {"dopant": "Mo", "codopant": "Ta", "share": 50}, "added_cations_1e14_per_cm2": {"Mo": 3.63, "Ta": 3.63}, "method": "Learned potentials made this structure. NEP89 quenched the two films, and PET-MAD relaxed them, and then, with every mass set to 25 u, melted the middle of the stack at 5000 K, held it at 3200 K for 4.5 ps, cooled it to 1400 K in 9 ps and then to 100 K, and relaxed it. r²SCAN at 500 eV (PAW, Γ point, dipole correction) then relaxed it for up to 12 steps, towards 0.12 eV/Å. Atoms tagged 0 stayed where the potentials put them, and those tagged 2 moved as one body. The undoped stacks' and crystalline oxides' values were calculated beforehand in the DFT code, with the same PAW files. A threshold shift is the vacuum step of a blank, which is the same stack with a layer of HfO₂, less this stack's.", "check_against_measurements": "This method missed its check: for six elements, differences between mean shifts were 0.32 V off, where 0.25 was allowed and predicting no change gives 0.44. That supports a large change's direction, and not its size. The other quantities are unchecked. No measured shift was compared for Mo.", "limits": "There is no silicon channel, gate metal or fixed charge, and the layer was put at the interface by hand. The potentials have no explicit long-range electrostatics. PET-MAD's energies favour large dipoles more than r²SCAN's do, so it probably exaggerates differences between layers. The slab's free faces can set its gap. The melt's height is fixed by an assumed volume for each oxide, which the added thickness mostly repeats.", "note": "This is one small glass. Its step scatters from glass to glass by 0.6 to 1.2 V, depending on the layer, so only the mean of many is a prediction. A state's shares are as the DFT code divides it among the atoms, and another division would give other shares.", "zero_of_the_shifts": "The blank only adds HfO₂ to HfO₂, which should shift nothing, yet its vacuum step lies 0.26 ± 0.05 V from that of the stack with no layer, for an unknown cause. So the zero of these shifts is unsure by about that much, and those from the blank were mostly more negative than the measured ones.", "threshold_shift_of_all_cells_V": {"mean": -0.344, "standard_error": 0.074, "cells": 125, "mean_from_the_stack_with_no_layer": -0.078}, "r2SCAN": {"vacuum_step_hafnia_less_silica_eV": 1.681, "slab_gap_eV": 1.286, "highest_filled_state_shares": {"O": 0.95, "Si": 0.0, "Hf": 0.05, "Mo": 0.0, "Ta": 0.0}, "lowest_empty_state_shares": {"O": 0.42, "Si": 0.01, "Hf": 0.01, "Mo": 0.57, "Ta": 0.0}, "threshold_shift_V": -2.68, "largest_force_left_eV_per_angstrom": 0.081, "dopants": {"Mo": {"effective_coordination_number": 3.78, "oxygen_bond_angstrom": 1.768, "share_of_its_oxygens_on_Si": 0.13, "share_of_its_oxygens_on_Hf": 0.13}, "Ta": {"effective_coordination_number": 5.0, "oxygen_bond_angstrom": 1.951, "share_of_its_oxygens_on_Si": 0.05, "share_of_its_oxygens_on_Hf": 0.79}}, "Si_O_Si_bridges": 46, "oxygens_on_one_Si": 3, "O_O_bonds": 0}, "structure_from_the_learned_potentials": {"cell_angstrom": [10.5, 10.5, 31.0], "elements": "O O Si Si Si Si O Si O O O Si O O O O O O O O Si Si Si Si O O O O O O O Si O O O O O O Si O Si O O O Si Si Si Si O O Si Si Si O O O Si O O O O O O Si Si Si O O O O O O Hf O O O Hf O Hf O O Hf Hf O Hf O O O O Hf O Hf Hf O O O O O O O O O O O O O O O O Hf O O Hf Hf O Hf O O O O Hf Hf Hf O Hf Hf Hf Hf O O O O O O Hf O O O O Hf Hf O O Hf O Mo O Ta O O Ta O Mo O O Ta O O O O O O O Mo O O O Ta O O O Mo O O", "tags": "010000111110011101010010010000100010011011011011111011111011000100110000112111222221222122211122112221212111111212222112121212211211222112112121111111111111111111111111111111", "positions_angstrom": [[1.488, 1.186, 7.265], [3.919, 1.555, 10.247], [5.208, 3.607, 6.609], [2.001, 6.512, 8.83], [0.108, 1.765, 7.959], [2.524, 10.424, 7.039], [10.115, 2.713, 11.644], [7.619, 8.901, 13.881], [3.569, 3.509, 11.927], [5.94, 2.502, 12.062], [7.678, 9.305, 15.44], [10.142, 4.735, 8.259], [2.964, 9.984, 8.558], [9.652, 8.666, 10.664], [4.682, 9.693, 10.69], [9.581, 4.109, 14.687], [0.076, 7.246, 5.466], [8.256, 4.357, 12.176], [6.92, 10.474, 6.478], [8.617, 0.56, 10.689], [5.449, 0.636, 6.811], [6.545, 5.991, 6.751], [4.007, 5.039, 11.757], [3.738, 6.014, 6.474], [5.057, 3.62, 8.225], [6.712, 3.992, 10.24], [7.717, 6.801, 5.995], [5.443, 2.107, 6.132], [2.614, 6.814, 5.641], [1.752, 9.341, 6.107], [1.993, 7.07, 10.328], [5.653, 4.68, 9.289], [9.348, 0.839, 7.45], [1.266, 7.563, 7.834], [7.09, 8.719, 10.872], [9.539, 5.99, 7.439], [3.376, 6.123, 8.059], [5.111, 7.576, 12.202], [9.669, 4.244, 11.277], [9.103, 8.836, 6.58], [5.749, 9.0, 11.699], [0.31, 1.508, 9.544], [10.342, 3.314, 7.479], [0.364, 0.095, 11.91], [6.765, 3.882, 11.831], [9.23, 7.217, 6.395], [4.38, 2.116, 11.678], [5.807, 6.65, 13.349], [4.477, 5.304, 10.247], [9.342, 4.418, 9.685], [10.102, 1.227, 10.978], [4.172, 0.146, 9.437], [1.426, 6.543, 11.765], [7.507, 1.377, 16.555], [0.275, 5.369, 11.735], [0.863, 7.889, 12.495], [10.286, 9.058, 12.121], [7.96, 9.428, 8.675], [3.845, 1.108, 12.829], [9.086, 9.11, 13.218], [6.523, 4.466, 6.183], [3.907, 4.44, 6.046], [3.986, 0.092, 6.292], [8.328, 9.505, 10.213], [1.427, 7.761, 6.217], [8.323, 10.082, 7.248], [5.67, 5.111, 12.501], [2.837, 5.928, 12.381], [5.176, 6.732, 6.284], [1.083, 5.178, 8.87], [6.45, 5.825, 8.401], [5.37, 0.556, 8.431], [7.401, 1.688, 21.387], [3.862, 5.691, 19.859], [7.465, 4.213, 23.712], [9.314, 0.356, 21.823], [3.699, 0.696, 17.768], [9.588, 5.386, 21.794], [7.466, 7.994, 25.091], [0.47, 6.748, 23.51], [3.965, 4.219, 23.722], [5.716, 5.33, 23.995], [3.964, 7.997, 25.097], [0.635, 8.564, 19.753], [5.716, 0.086, 24.004], [0.465, 4.218, 23.721], [9.215, 1.448, 25.484], [7.546, 0.168, 19.972], [2.214, 1.453, 25.491], [3.965, 2.749, 25.115], [5.716, 1.45, 25.482], [3.86, 6.894, 21.454], [0.27, 7.018, 21.365], [5.705, 0.274, 21.817], [2.216, 9.145, 25.528], [2.215, 3.898, 25.535], [8.939, 5.973, 18.371], [9.332, 0.199, 17.916], [9.212, 3.894, 25.533], [0.468, 9.472, 23.712], [3.958, 1.5, 23.528], [6.33, 7.772, 19.974], [2.214, 6.703, 25.475], [10.091, 1.923, 15.946], [7.464, 1.496, 23.526], [9.066, 2.836, 21.19], [8.823, 3.115, 18.21], [7.428, 5.309, 20.223], [1.466, 5.52, 14.833], [5.548, 4.386, 20.357], [7.266, 3.771, 15.86], [3.953, 6.748, 23.511], [9.376, 9.639, 20.019], [0.467, 7.995, 25.096], [5.717, 9.141, 25.523], [2.215, 0.091, 24.009], [7.465, 9.468, 23.705], [6.712, 2.676, 19.635], [0.522, 0.593, 19.806], [3.964, 9.472, 23.712], [0.09, 1.904, 18.05], [0.465, 2.748, 25.116], [3.938, 1.82, 21.439], [9.216, 6.698, 25.463], [0.37, 1.836, 21.423], [9.215, 5.329, 23.995], [2.215, 5.335, 24.0], [5.735, 9.686, 20.02], [5.146, 2.209, 17.479], [5.718, 3.895, 25.534], [5.412, 5.614, 21.919], [2.24, 0.322, 21.761], [5.714, 6.701, 25.462], [0.467, 1.5, 23.529], [7.465, 2.746, 25.112], [2.274, 5.547, 21.898], [5.684, 2.885, 21.813], [9.214, 9.139, 25.521], [2.069, 8.054, 21.625], [9.401, 4.581, 19.894], [9.217, 0.085, 24.004], [2.133, 2.889, 21.686], [7.464, 6.742, 23.508], [2.224, 4.407, 20.248], [3.882, 3.216, 19.93], [8.469, 2.518, 15.318], [9.139, 8.125, 21.206], [6.759, 3.068, 17.759], [2.736, 9.544, 18.412], [0.662, 5.708, 19.815], [2.226, 9.506, 20.235], [4.575, 3.166, 14.728], [4.583, 7.077, 16.316], [4.035, 8.704, 20.553], [6.372, 9.664, 13.082], [7.677, 9.955, 17.257], [0.826, 4.019, 17.082], [8.206, 8.516, 18.38], [3.693, 0.669, 15.614], [6.201, 7.206, 17.141], [2.034, 1.66, 17.629], [7.24, 7.278, 13.714], [4.023, 8.658, 16.059], [3.461, 1.938, 14.466], [3.414, 6.2, 17.152], [4.109, 0.621, 19.792], [5.893, 10.058, 17.939], [7.257, 6.59, 18.75], [4.892, 6.3, 14.588], [0.571, 3.166, 19.68], [8.102, 1.855, 13.801], [0.76, 4.08, 15.357], [6.152, 4.841, 18.203], [1.816, 2.695, 14.502]]}, "structure_after_r2SCAN": {"cell_angstrom": [10.5, 10.5, 31.0], "elements": "O O Si Si Si Si O Si O O O Si O O O O O O O O Si Si Si Si O O O O O O O Si O O O O O O Si O Si O O O Si Si Si Si O O Si Si Si O O O Si O O O O O O Si Si Si O O O O O O Hf O O O Hf O Hf O O Hf Hf O Hf O O O O Hf O Hf Hf O O O O O O O O O O O O O O O O Hf O O Hf Hf O Hf O O O O Hf Hf Hf O Hf Hf Hf Hf O O O O O O Hf O O O O Hf Hf O O Hf O Mo O Ta O O Ta O Mo O O Ta O O O O O O O Mo O O O Ta O O O Mo O O", "tags": "010000111110011101010010010000100010011011011011111011111011000100110000112111222221222122211122112221212111111212222112121212211211222112112121111111111111111111111111111111", "positions_angstrom": [[1.488, 1.186, 7.265], [3.878, 1.527, 10.259], [5.208, 3.607, 6.609], [2.001, 6.512, 8.83], [0.108, 1.765, 7.959], [2.524, 10.424, 7.039], [10.063, 2.712, 11.619], [7.538, 8.884, 13.918], [3.497, 3.509, 11.893], [5.85, 2.47, 12.046], [7.51, 9.33, 15.451], [10.142, 4.735, 8.259], [2.964, 9.984, 8.558], [9.61, 8.656, 10.683], [4.669, 9.664, 10.661], [9.352, 4.229, 14.752], [0.076, 7.246, 5.466], [8.21, 4.379, 12.129], [6.92, 10.474, 6.478], [8.574, 0.554, 10.681], [5.449, 0.636, 6.811], [6.545, 5.991, 6.751], [3.982, 5.026, 11.748], [3.738, 6.014, 6.474], [5.057, 3.62, 8.225], [6.675, 3.953, 10.247], [7.717, 6.801, 5.995], [5.443, 2.107, 6.132], [2.614, 6.814, 5.641], [1.752, 9.341, 6.107], [1.964, 7.071, 10.322], [5.653, 4.68, 9.289], [9.348, 0.839, 7.45], [1.266, 7.563, 7.834], [7.051, 8.695, 10.845], [9.539, 5.99, 7.439], [3.376, 6.123, 8.059], [5.084, 7.533, 12.184], [9.625, 4.25, 11.268], [9.103, 8.836, 6.58], [5.714, 8.959, 11.69], [0.28, 1.488, 9.54], [10.342, 3.314, 7.479], [0.301, 0.087, 11.922], [6.723, 3.831, 11.853], [9.23, 7.217, 6.395], [4.282, 2.093, 11.72], [5.747, 6.624, 13.374], [4.47, 5.301, 10.237], [9.325, 4.418, 9.66], [10.058, 1.218, 10.984], [4.172, 0.146, 9.437], [1.394, 6.541, 11.77], [7.194, 1.446, 16.503], [0.237, 5.376, 11.697], [0.823, 7.886, 12.494], [10.225, 9.045, 12.157], [7.96, 9.428, 8.675], [3.696, 1.099, 12.851], [9.012, 9.093, 13.237], [6.523, 4.466, 6.183], [3.907, 4.44, 6.046], [3.986, 0.092, 6.292], [8.293, 9.494, 10.227], [1.427, 7.761, 6.217], [8.323, 10.082, 7.248], [5.629, 5.076, 12.501], [2.807, 5.922, 12.354], [5.176, 6.732, 6.284], [1.083, 5.178, 8.87], [6.45, 5.825, 8.401], [5.37, 0.556, 8.431], [7.031, 1.747, 21.49], [3.48, 5.773, 19.937], [7.08, 4.277, 23.802], [8.949, 0.436, 21.902], [3.341, 0.908, 17.886], [9.207, 5.472, 21.862], [7.08, 8.058, 25.18], [0.085, 6.811, 23.599], [3.58, 4.283, 23.811], [5.331, 5.394, 24.085], [3.578, 8.061, 25.186], [0.281, 8.647, 19.817], [5.33, 0.149, 24.093], [0.08, 4.282, 23.811], [8.83, 1.512, 25.573], [7.184, 0.225, 20.075], [1.829, 1.517, 25.58], [3.58, 2.813, 25.204], [5.33, 1.514, 25.571], [3.478, 6.966, 21.547], [-0.076, 7.097, 21.474], [5.326, 0.33, 21.895], [1.83, 9.209, 25.617], [1.83, 3.961, 25.624], [8.58, 6.052, 18.451], [8.953, 0.3, 17.984], [8.826, 3.957, 25.622], [0.083, 9.536, 23.801], [3.572, 1.564, 23.618], [5.998, 7.864, 20.02], [1.829, 6.767, 25.564], [9.817, 2.064, 16.008], [7.079, 1.559, 23.616], [8.683, 2.911, 21.262], [8.472, 3.156, 18.234], [7.044, 5.391, 20.28], [1.351, 5.371, 14.782], [5.169, 4.468, 20.442], [7.035, 3.941, 15.961], [3.568, 6.812, 23.6], [9.014, 9.72, 20.112], [0.082, 8.059, 25.185], [5.332, 9.205, 25.612], [1.83, 0.155, 24.098], [7.08, 9.532, 23.794], [6.381, 2.756, 19.692], [0.128, 0.697, 19.873], [3.578, 9.536, 23.801], [-0.271, 1.994, 18.152], [0.08, 2.812, 25.205], [3.57, 1.894, 21.535], [8.831, 6.762, 25.553], [-0.015, 1.922, 21.523], [8.83, 5.393, 24.085], [1.83, 5.399, 24.089], [5.373, 9.77, 20.088], [4.85, 2.298, 17.498], [5.333, 3.959, 25.623], [5.029, 5.684, 21.989], [1.88, 0.394, 21.792], [5.328, 6.765, 25.551], [0.082, 1.564, 23.618], [7.08, 2.81, 25.201], [1.893, 5.632, 21.975], [5.32, 2.954, 21.872], [8.829, 9.202, 25.61], [1.714, 8.152, 21.718], [9.033, 4.688, 20.008], [8.832, 0.149, 24.094], [1.754, 2.964, 21.756], [7.078, 6.806, 23.597], [1.853, 4.487, 20.328], [3.511, 3.28, 20.004], [8.157, 2.647, 15.406], [8.799, 8.206, 21.287], [6.441, 3.176, 17.85], [2.369, 9.74, 18.467], [0.297, 5.803, 19.905], [1.866, 9.572, 20.299], [4.37, 3.079, 14.79], [4.253, 6.921, 16.304], [3.667, 8.747, 20.553], [6.32, 9.639, 13.059], [7.363, 10.004, 17.29], [0.498, 4.2, 17.134], [7.88, 8.576, 18.409], [3.458, 0.631, 15.733], [5.812, 7.284, 17.187], [1.684, 1.853, 17.683], [7.175, 7.259, 13.735], [3.456, 8.381, 16.005], [3.249, 1.86, 14.529], [3.187, 5.873, 17.078], [3.834, 0.734, 19.857], [5.603, 10.134, 17.98], [6.894, 6.673, 18.806], [4.789, 6.261, 14.562], [0.184, 3.261, 19.75], [7.836, 2.15, 13.8], [0.508, 4.044, 15.424], [5.788, 4.925, 18.246], [1.608, 2.597, 14.594]]}, "run_times": ["melt and quench of 2 cells with the learned potential PET-MAD, 64 runs (174 atoms): 3,138 to 5,772 s each on 4 vCPUs (AMD EPYC, Intel Xeon).", "r²SCAN relaxation, 128 runs (174 atoms): 139 to 947 s each on 16 vCPUs (AMD EPYC, Intel Xeon).", "HSE06 single point, 4 runs (174 atoms): 534 to 1,585 s each on 16 vCPUs (AMD EPYC, Intel Xeon)."]}